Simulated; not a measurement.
{"formula": "CoNi4Cu", "space_group": "P4/mmm", "property": "Bader charges", "method": {"name": "r²SCAN, with Bader's analysis of the density", "program": "our DFT code", "known_error": "In our tests on over 100 crystals, our DFT code's and VASP's mean charges of an element differed by 0.01 e in the median, and by about 0.3 e at most, in perchlorates, where our DFT code's match a calculation with all the electrons."}, "notes": ["A Bader charge is not an oxidation state: in a salt it's usually smaller, and in an alloy it also counts how the atoms share the space.", "Our own script averages the atoms' charges, and gives any maximum of the density on a bond between two like atoms of a non-metal or metalloid to those atoms.", "Electrons between the atoms, as in an electride, count as an atom's unless the density has a maximum there.", "The remaining notes are on the crystal's structure and ground state.", "r²SCAN puts the magnetic metals Cr, Fe and Co too low in energy beside many of their compounds, so one that has been made can seem unstable, most of all where that element is among its competing phases.", "r²SCAN can give a metal moments that are too large, or that the real one lacks, and can choose the wrong order."], "caution": "The crystal's structure or ground state is in some doubt; see the notes after the results.", "values": {"mean_charges_e": {"Co": 0.15, "Ni": -0.04, "Cu": 0.03}, "mean_basin_volumes_Å3": {"Co": 10.4, "Ni": 10.7, "Cu": 10.7}}, "structure": {"cell": {"a": 2.461, "c": 10.556}, "sites": [["Co", "1a", 0, 0, 0], ["Ni", "2g", 0, 0, 0.3297], ["Ni", "2h", 0.5, 0.5, 0.1659], ["Cu", "1d", 0.5, 0.5, 0.5]], "relaxed_in": "r²SCAN", "starting_structure": "a calculated one from the Alexandria database"}, "ground_state": {"method": "r²SCAN", "program": "our DFT code", "energy_above_hull_meV_per_atom": 37, "magnetic_order": "ferromagnetic", "kind_of_order_is_decided_in_this_method": false}, "notes_on_the_results": {"notes": ["The remaining notes are on the crystal's structure and ground state.", "The magnetic order is undecided, since the lowest states are too close to rank with confidence."]}, "run_times": {"this_property": ["Our DFT code, r²SCAN single point with Bader charges (6 atoms, 1,568 k-points, spin-polarised): 71 s on 4 vCPUs (AMD EPYC)."]}}